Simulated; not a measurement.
{"formula": "KBiIn2Cl6", "space_group": "R3", "property": "band gap", "method": {"name": "HSE06, without phonons or spin–orbit coupling, but for the values that name the coupling", "program": "dft", "known_error": "In our tests on 56 compounds of Tl, Pb or Bi, HSE06 without spin–orbit coupling missed the measured gap by 0.5 eV on average, and was usually too wide."}, "notes": ["The change that spin–orbit coupling makes to the gap is from HSE06 made self-consistent with it.", "In our tests on 16 gaps under 4 eV, HSE06 with the coupling was 0.2 eV narrower than measured on average, and it can be 1 eV narrower in an ionic crystal.", "Coordinates of k are in the reciprocal axes of the conventional cell."], "caution": "The crystal's structure or ground state is in some doubt; see the notes after the results.", "values": {"band_gap_eV": 3.47, "gap_type": "direct", "valence_top_at": "zone-boundary point k = (0, 0, 1.5)", "conduction_bottom_at": "zone-boundary point k = (0, 0, 1.5)", "least_direct_gap_eV": 3.47, "band_gap_with_spin_orbit_eV": 2.86, "least_direct_gap_with_spin_orbit_eV": 2.86}, "structure": {"cell": {"a": 7.958, "c": 17.034}, "sites": [["K", "3a", 0, 0, 0], ["Bi", "3a", 0, 0, 0.4775], ["In", "3a", 0, 0, 0.2418], ["In", "3a", 0, 0, 0.758], ["Cl", "9b", -0.0031, 0.4032, 0.2174], ["Cl", "9b", 0.0861, 0.6834, 0.0403]], "relaxed_in": "r²SCAN+rVV10", "starting_structure": "a calculated one from the Alexandria database"}, "ground_state": {"method": "r²SCAN+rVV10", "program": "dft", "energy_above_hull_meV_per_atom": 129, "band_gap_eV": 2.96, "band_gap_with_spin_orbit_eV": 2.37, "magnetic_order": "none"}, "notes_on_the_results": {"notes": ["The remaining notes are on the crystal's structure and ground state.", "The crystal's relaxation moved far from the starting structure."]}, "run_times": {"this_property": ["HSE06 single point with band energies, 2 runs (10 atoms, bands at 2 k-points): 20 s (16 k-points) and 44 s (50 k-points) on 16 vCPUs (Intel Xeon).", "HSE06+SOC single point with band energies (10 atoms, 16 k-points, bands at 2 k-points): 4.0 min on 16 vCPUs (Intel Xeon).", "Together these used 81 vCPU-minutes."]}}